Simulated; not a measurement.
{"formula": "C9H7N3OS", "space_group": "P-1", "property": "band gap under pressure", "method": {"name": "r²SCAN+rVV10, from cells of slightly less and more volume with the shape and atoms relaxed, at 0 K", "program": "dft", "known_error": "In our tests of r²SCAN on nine mostly stiff crystals without moments, the gap's dE/d ln V was on average 1.0 eV from the measured one and its dE/dP 7 meV per GPa, though a soft crystal's error per GPa can be many times that."}, "notes": ["Its molecules, chains or layers are only weakly bound to one another, so the modulus, and any slope per GPa, is rough.", "The remaining notes are on the crystal's structure and ground state.", "In a crystal of molecules, the gap in r²SCAN+rVV10 was typically 35 to 45% narrower than by G₀W₀ in our tests."], "caution": "Some of these results are doubtful; see the notes after them.", "structure": {"cell": {"a": 6.599, "b": 7.873, "c": 9.298, "alpha": 70.05, "beta": 78.97, "gamma": 72.08}, "sites": [["C", "2i", 0.0086, 0.3848, 0.3276], ["C", "2i", 0.1443, 0.109, 0.8192], ["C", "2i", 0.2738, 0.0934, 0.6851], ["C", "2i", 0.2962, 0.3048, 0.1341], ["C", "2i", 0.3536, 0.3649, 0.2533], ["C", "2i", 0.3835, 0.2119, 0.8969], ["C", "2i", 0.4336, 0.2719, 0.0134], ["C", "2i", 0.4675, 0.1399, 0.658], ["C", "2i", 0.4756, 0.8011, 0.2348], ["H", "2i", -0.0057, 0.0695, 0.8463], ["H", "2i", 0.1871, 0.5217, 0.5038], ["H", "2i", 0.2229, 0.0452, 0.6054], ["H", "2i", 0.3071, 0.5939, 0.6233], ["H", "2i", 0.3266, 0.7624, 0.2522], ["H", "2i", 0.4282, 0.8683, 0.4462], ["H", "2i", 0.4085, 0.7079, 0.9949], ["O", "2i", 0.4624, 0.6322, 0.7409], ["N", "2i", 0.184, 0.4143, 0.3536], ["N", "2i", 0.1746, 0.5838, 0.588], ["N", "2i", 0.1958, 0.1675, 0.9222], ["S", "2i", 0.0312, 0.2936, 0.1731]], "relaxed_in": "r²SCAN+rVV10", "starting_structure": "a measured one from the Crystallography Open Database"}, "values": {"gap_slope_with_pressure_meV_per_GPa": -95.5, "gap_slope_with_log_volume_eV": 1.09, "least_direct_gap_slope_with_log_volume_eV": 0.63, "hydrostatic_bulk_modulus_GPa": 11.4}, "ground_state": {"method": "r²SCAN+rVV10", "program": "dft", "energy_above_hull_meV_per_atom": 208, "band_gap_eV": 2.36, "magnetic_order": "none"}, "notes_on_the_results": {"notes": ["With 2% less and more volume (steps of 0.02 in ln V), and the shape and atoms relaxed, the pressure changes by +0.25 and −0.21 GPa, which is a bulk modulus of 11.4 GPa. Each 1% of volume changes a by 0.25%, b by 0.52% and c by 0.06%, and the angles too.", "The r²SCAN+rVV10 gap changes by −22 meV when squeezed and by +21 meV when stretched, so dE/d ln V is 1.09 eV and dE/dP is −95.5 meV per GPa.", "The least direct gap changes by −13 meV when squeezed and by +12 meV when stretched, so its dE/d ln V is 0.63 eV and its dE/dP is −55.1 meV per GPa.", "A slope of under 1 eV in the volume is within the method's error, so even its sign is unsure.", "The remaining notes are on the crystal's structure and ground state.", "Its volume ends 7% smaller than in the measured structure from which it began. The calculation leaves out thermal and zero-point expansion."]}, "run_times": {"this_property": ["r²SCAN+rVV10 relaxation in a fixed cell, 11 runs (42 atoms, 100 k-points): from 14 s (1 step) to 2.8 min (10 steps) on 16 vCPUs, summing to 14 min.", "r²SCAN+rVV10 single point with band energies, 3 runs (42 atoms, 24 k-points): from 12 s (bands at 55 k-points) to 16 s (bands at 79 k-points) on 16 vCPUs (Intel Xeon), summing to 41 s.", "Together these used 4.0 vCPU-hours."]}}